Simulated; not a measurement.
{"formula": "RbCeS2", "space_group": "R-3m", "property": "refractive index and optical absorption", "method": {"name": "r²SCAN+rVV10 by independent particles, moved to HSE06's gap, without excitons, local fields, phonons or spin–orbit coupling", "program": "dft", "known_error": "We have no test on magnets, and in our tests on 54 other crystals with direct gaps over 1.2 eV, it missed the refractive index measured below the gap by 3% on average."}, "notes": ["Spin–orbit coupling, which is left out, splits a partly filled f shell, and may change the gap and this spectrum markedly.", "The onsets share the error of HSE06's gap. We have no test on such magnets, and in our tests on 44 magnetic insulators of 3d metals HSE06 missed the measured gap by 0.7 eV on average.", "Coordinates of k are in the reciprocal axes of the conventional cell.", "The remaining notes are on the crystal's structure and ground state.", "r²SCAN leaves the 4f electron of trivalent Ce at the Fermi level, which can make an insulator a metal. A partly filled 4f shell has several states in r²SCAN, and a calculation can end in one that is up to 0.1 eV per atom above the lowest.", "r²SCAN+rVV10 can choose the wrong magnetic order, or give one to a crystal that really has none."], "caution": "Some of these results are doubtful; see the notes after them.", "structure": {"cell": {"a": 4.243, "c": 22.773}, "sites": [["Rb", "3a", 0, 0, 0], ["Ce", "3b", 0, 0, 0.5], ["S", "6c", 0, 0, 0.2331]], "relaxed_in": "r²SCAN+rVV10", "starting_structure": "a measured one from the Crystallography Open Database"}, "values": {"refractive_index_at_long_wavelengths": 2.0, "electronic_permittivity": 3.99, "refractive_index_at_589_nm": 2.06, "refractive_index_at_589_nm_by_polarisation": {"across c": 2.1, "along c": 1.98}, "birefringence_at_long_wavelengths": 0.097, "birefringence_at_589_nm": 0.116, "abbe_number": 20, "onset_of_direct_absorption_at_1_per_μm_eV": 3.0, "onset_above_band_gap_eV": 0.03, "onset_of_direct_absorption_at_10_per_μm_eV": 5.4, "direct_absorption_at_589_nm_per_μm": 0, "efficiency_of_an_ideal_solar_cell_0.5_μm_thick_by_direct_absorption_percent": 4.1}, "ground_state": {"method": "r²SCAN+rVV10", "program": "dft", "energy_above_hull_meV_per_atom": 0, "magnetic_order": "ferromagnetic", "kind_of_order_is_decided_in_this_method": false}, "notes_on_the_results": {"notes": ["Every transition is moved up by 2.16 eV, which makes the least direct gap 2.98 eV, as in HSE06. That is also its band gap, to within 0.02 eV.", "The transition across r²SCAN+rVV10's least direct gap, at the zone-boundary point k = (0, 0.5, 1), is weak: its Kane energy 2|p|²/m is 0.04 eV, as a mean over polarisations (0.05 across c and 0.02 along c). The first transition at that point whose mean Kane energy is 1 eV or more lies 2.34 eV higher.", "The polarisations' onsets lie close together: their spread, from where one reaches 1 per μm to where all do, is 0.03 eV.", "Up to 10 eV, the mean ε₂, smoothed, has peaks of 0.57 at 3.1 eV, 5.5 at 6.2 eV and 6.8 at 8.9 eV.", "Sunlight (AM1.5G) offers 2.0 mA/cm² above the band gap of 2.97 eV, of which a film 500 nm thick on a mirror, with no reflection at its front, absorbs 1.7. With only the radiative loss of a perfect absorber with that gap, a film's efficiency would be 4.1%. That is as uncertain as the absorption near the edge.", "The shift exceeds the gap that it corrects, so the strength of the absorption near the edge is uncertain. Where that absorption is strong, the index is uncertain too, even at long wavelengths. In a magnet one shift for all transitions is crude, and those within an ion's own shell, which colour many such crystals, are missing. r²SCAN+rVV10 misplaces the f levels of Ce, so the transitions from or to them are unreliable.", "The remaining notes are on the crystal's structure and ground state.", "The magnetic order is undecided, since the lowest states are too close to rank with confidence.", "The gap depends on the order: in r²SCAN+rVV10 and on the same k-points, another state, with opposed spins and no net moment, has a gap that is 0.07 eV wider.", "Beside the open 4f shell of trivalent Ce, the gap in r²SCAN+rVV10 usually opens at the 4f levels, and one of this size was typically a third of HSE06's in our tests."]}, "run_times": {"this_property": ["HSE06 single point with band energies (4 atoms, 64 k-points, bands at 3 k-points, spin-polarised): 34 s on 16 vCPUs (AMD EPYC).", "r²SCAN+rVV10 single point with independent-particle optics, 2 runs (4 atoms, 512 k-points, spin-polarised): 34 s (1 k-point for the optics, 20 empty bands) and 2.3 min (34 empty bands) on 4 vCPUs (AMD EPYC).", "Together these used 20 vCPU-minutes."]}}